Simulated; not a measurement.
{"formula": "Ba4Bi2O", "space_group": "I4/mmm", "property": "surface energy and band edges", "of": {"face": "(1 0 3)", "termination": "half a plane of Ba, with Bi at 1.67 Å beneath it as cut"}, "method": {"name": "r²SCAN+rVV10 on a slab", "program": "dft"}, "notes": ["The cut leaves half of one plane on each side, and a face that ends in a whole plane can have very different values.", "The cut breaks 14.0 Ba–Bi (3.55 to 3.78 Å) and 3.1 Ba–O (2.64 to 3.13 Å) bonds per nm², for the two new faces together.", "The slab is bare and stoichiometric. A learned potential (PET-OMat) chose its cut and starting positions, from which r²SCAN+rVV10 relaxed it, with its middle held.", "The values leave out spin–orbit coupling.", "The remaining notes are on the crystal's structure and ground state.", "The ground state's two gaps alone don't show whether spin–orbit coupling has inverted the bands.", "Without spin–orbit coupling, the gap in r²SCAN+rVV10 of a compound of Pb, Bi or Po can be far wider than the real one, as it is in PbTe and Bi₂Te₃.", "With spin–orbit coupling a gap in r²SCAN+rVV10 is usually too narrow, unless the bands are inverted, so it needn't be nearer the real one than the gap without."], "caution": "Some of these results are doubtful; see the notes after them.", "values": {"surface_energy_J_per_m2": null, "ionisation_energy_eV": null, "electron_affinity_eV": null}, "structure": {"cell": {"a": 5.285, "c": 18.475}, "sites": [["Ba", "4c", 0, 0.5, 0], ["Ba", "4e", 0, 0, 0.1693], ["Bi", "4e", 0, 0, 0.3615], ["O", "2a", 0, 0, 0]], "relaxed_in": "r²SCAN+rVV10", "starting_structure": "a calculated one from the Open Quantum Materials Database", "slab": {"atoms": 84, "thickness_A": 24.1, "surface_cell": {"a": 10.57, "b": 12.46, "gamma": 102.2}}}, "ground_state": {"method": "r²SCAN+rVV10", "program": "dft", "energy_above_hull_meV_per_atom": 0, "magnetic_order": "none"}, "notes_on_the_results": {"notes": ["More than 3.5 Å below the face, neighbouring atoms move 0.7 Å against each other as the slab relaxes, so it may no longer be a piece of this crystal. So its figures are unreliable, and none is given as a value."], "on_the_method": {"known_error": "None applies, since it gives no value."}}, "run_times": {"this_property": ["The learned potential PET-OMat, first guess at the structure, which DFT may not use (7 atoms): 7 s on 4 vCPUs (AMD EPYC).", "The learned potential PET-OMat, screening and relaxations of candidate slabs, 3 runs (at most 128 atoms): from 49 s (1 face) to 3.1 min (14 faces) on 16 vCPUs (AMD EPYC), summing to 5.2 min.", "r²SCAN+rVV10 relaxation in a fixed cell, 10 runs (cell with vacuum): from 13 s (14 atoms, 25 k-points, 6 steps) to 2.5 min (84 atoms, 6 k-points, 7 steps) on 16 vCPUs (AMD EPYC), summing to 13 min.", "r²SCAN+rVV10 single point, 5 runs: from 14 s (14 atoms, 16 k-points, cell with vacuum) to 29 s (14 atoms, 84 k-points) on 4 vCPUs (AMD EPYC), summing to 1.7 min.", "r²SCAN+rVV10 single point, 12 runs: from 8 s (14 atoms, 81 k-points) to 2.0 min (84 atoms, 9 k-points, cell with vacuum) on 16 vCPUs (AMD EPYC), summing to 9.3 min.", "r²SCAN+rVV10 single point with band energies, 5 runs (cell with vacuum): from 20 s (21 atoms, 36 k-points, bands at 17 k-points) to 4.0 min (84 atoms, 9 k-points, bands at 14 k-points) on 16 vCPUs (AMD EPYC), summing to 11 min.", "r²SCAN+rVV10 single point with band energies, 2 runs (7 atoms, bands at 1 k-point): 6 s (64 k-points) and 7 s (75 k-points) on 4 vCPUs (AMD EPYC).", "HSE06 single point with band energies (7 atoms, 75 k-points, bands at 2 k-points): 19 s on 16 vCPUs (AMD EPYC).", "HSE06 single point, 2 runs (cell with vacuum): 23 s (14 atoms, 16 k-points) and 4.3 min (56 atoms, 4 k-points) on 16 vCPUs (AMD EPYC).", "Together these used 12 vCPU-hours.", "These runs were for 5 cuts of its faces together."]}}